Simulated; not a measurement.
{"formula": "CaMg(CO3)2", "space_group": "R-3", "property": "relaxed structure and ground state", "method": {"name": "optB88-vdW", "program": "VASP 6.6.1", "in_general": "The crystal is relaxed with density functional theory in VASP, a plane-wave PAW code, using optB88-vdW, a nonlocal van der Waals functional, with spin. DFT starts from a learned potential's guess (PET-MAD or PET-OMat) where that lies near the starting structure, and from the starting structure too where the guess goes far. A few collinear magnetic orders are tried wherever a moment survives, and the relaxation keeps the starting symmetry unless such an order lowers it. All this is at 0 K, for perfectly ordered crystals, without zero-point energy, spin–orbit coupling or a Hubbard U. VASP gives the energies, forces and stresses, and our own optimiser moves the atoms and the cell, with the stress corrected for the finite cutoff."}, "values": {"volume_Å3_per_atom": 10.73, "density_g_per_cm3": 2.85, "formation_energy_eV_per_atom": -2.361, "band_gap_eV": 5.11, "least_direct_gap_eV": 5.49, "magnetic_order": "none"}, "structure": {"cell": {"a": 4.832, "c": 15.916}, "sites": [["Ca", "3a", 0, 0, 0], ["Mg", "3b", 0, 0, 0.5], ["C", "6c", 0, 0, 0.243], ["O", "18f", 0.033, 0.2829, 0.2441]], "relaxed_in": "optB88-vdW", "starting_structure": "a measured one from the Crystallography Open Database", "before_relaxation": {"space_group": "R-3", "cell": {"a": 4.807, "c": 16.002}, "sites": [["Ca", "3a", 0, 0, 0], ["Mg", "3b", 0, 0, 0.5], ["C", "6c", 0, 0, 0.2429], ["O", "18f", 0.0354, 0.2834, 0.2439]]}}, "measured": ["Measured at 297 K: a = 4.807 Å and c = 16.002 Å (Reeder and Markgraf, American Mineralogist 71, 795, 1986; COD 9001004). The relaxed volume is 0.5% larger. In the measured cell, the relaxed fractional coordinates put every atom within 0.02 Å of its measured place."], "notes_on_the_results": {"notes": ["Relaxed CaMg(CO₃)₂: space group R-3, 10 atoms in the primitive cell, 10.73 Å³ per atom, 2.85 g/cm³", "Neighbours: Ca has 6 O at 2.38 Å [CaO₆ octahedron]. Mg has 6 O at 2.09 Å [MgO₆ octahedron]. C has 3 O at 1.29 Å. O has 1 C at 1.29 Å, 1 Mg at 2.09 Å and 1 Ca at 2.38 Å. The shortest Ca–Mg distance is 3.85 Å.", "Formation energy: −2.361 eV per atom, from fcc Ca (space group Fm-3m), hcp Mg (space group P6_3/mmc), graphite (space group P6_3/mmc) and O₂ molecules.", "Magnetism: no moments survive from a start with parallel spins.", "Band gap (optB88-vdW): 5.11 eV, indirect, from a point near k = (0.59, −0.45, 0.06) to the zone-boundary point k = (0, 0, 1.5). The least direct gap is 5.49 eV, at the zone-boundary point k = (0, 0.5, 1). Here k is in the reciprocal axes of the conventional cell."]}, "run_times": {"this_calculation": ["VASP, optB88-vdW single point, 2 runs (10 atoms): 28 s (50 k-points, spin-polarised, light settings) and 47 s (196 k-points) on 16 vCPUs (AMD EPYC).", "The learned potential PET-OMat, finite-difference Hessian to precondition DFT's relaxation (10 atoms): 9 s on 4 vCPUs (Intel Xeon).", "VASP, optB88-vdW relaxation (10 atoms, 50 k-points, 3 steps): 50 s on 16 vCPUs (AMD EPYC).", "VASP, optB88-vdW single point with band energies (10 atoms, 98 k-points, bands at 247 k-points): 97 s on 16 vCPUs (AMD EPYC).", "Together these used 60 vCPU-minutes."]}}